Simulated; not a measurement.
{"formula": "Na2SO3", "space_group": "P-3", "property": "Bader charges", "method": {"name": "r²SCAN, with Bader's analysis of the density", "program": "our DFT code", "known_error": "In our tests on over 100 crystals, our DFT code's and VASP's mean charges of an element differed by 0.01 e in the median, and by about 0.3 e at most, in perchlorates, where our DFT code's match a calculation with all the electrons."}, "notes": ["A Bader charge is not an oxidation state: in a salt it's usually smaller, and in an alloy it also counts how the atoms share the space.", "Our own script averages the atoms' charges, and gives any maximum of the density on a bond between two like atoms of a non-metal or metalloid to those atoms.", "The remaining notes are on the crystal's structure and ground state.", "The gap in r²SCAN is typically 20 to 30% too narrow, by our tests."], "caution": "The crystal's structure or ground state is in some doubt; see the notes after the results.", "values": {"mean_charges_e": {"Na": 0.89, "S": 2.58, "O": -1.45}, "mean_basin_volumes_Å3": {"Na": 8.4, "S": 11.9, "O": 16.3}}, "structure": {"cell": {"a": 5.45, "c": 6.051}, "sites": [["Na", "1a", 0, 0, 0], ["Na", "1b", 0, 0, 0.5], ["Na", "2d", "1/3", "2/3", 0.1598], ["S", "2d", "1/3", "2/3", 0.664], ["O", "6g", 0.1213, 0.3809, 0.7669]], "relaxed_in": "r²SCAN", "starting_structure": "a calculated one from the Materials Project"}, "ground_state": {"method": "r²SCAN", "program": "our DFT code", "energy_above_hull_meV_per_atom": 69, "magnetic_order": "none"}, "notes_on_the_results": {"notes": ["The remaining notes are on the crystal's structure and ground state.", "Learned potentials relaxed some other structures of this formula and put them higher, and DFT didn't calculate them, so one may still be lower."]}, "run_times": {"this_property": ["Our DFT code, r²SCAN single point with Bader charges (12 atoms, 294 k-points): 15 s on 4 vCPUs (AMD EPYC)."]}}